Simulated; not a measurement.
{"series": "Capture at the levels of Ca_Al–v_O in α-Al₂O₃", "what_changes": "the charge", "about": "These values are gathered from the members' own records, and the series may have further members that aren't given here. A pair of members is compared in the methods that have both. The methods disagree on it if two put it in opposite orders, each by more than any stated margin, and it's otherwise too close to tell if one is within that margin. Signs are counted likewise. A percentage is null where the mean size is within the margin. Agreement between methods doesn't show that they're right.", "quantities": [{"quantity": "the level above the valence band, in eV", "methods_and_checks": ["DFT, in supercells of 120 to 224 sites, with the screened hybrid HSE06, r²SCAN with 1/ε∞ of exact exchange (DD-r²SCAN), the middle-range hybrid HISS and plain r²SCAN. Each has its own band edges and its own curves, along the line between the two charges' minima. A small v is a vacancy. HSE06's levels passed their lab check, missing 55 measured ones, mostly in Si, Ge and GaN, by 0.13 eV on average (10% of the gap), while HISS's and r²SCAN's failed it. HSE06's differences within a host missed by 0.14 eV, nearly their own mean size, its only three in oxides were about 0.4 eV too shallow, and no gate oxide or silicon nitride was checked."], "members": [{"member": "(+2/+1)", "note": "It's outside the gap in r²SCAN.", "HSE06": 0.41, "DD-r²SCAN": 1.46, "HISS": 0.91, "r²SCAN": -0.19}, {"member": "(+1/0)", "HSE06": 4.03, "DD-r²SCAN": 5.05, "HISS": 4.71, "r²SCAN": 3.19}, {"member": "(0/-1)", "HSE06": 4.95, "DD-r²SCAN": 6.18, "HISS": 5.7, "r²SCAN": 4.25}], "agreement": {"margin": 0.03, "all methods": {"on_each_pair's_order": {"agree": 3, "disagree": 0}}, "DD-r²SCAN against HSE06": {"on_each_member's_sign": {"agree": 3, "disagree": 0}, "on_each_pair's_order": {"agree": 3, "disagree": 0}, "mean_difference": 1.1, "mean_absolute_difference_as_percent_of_the_mean_size": 35.1, "mean_absolute_difference_in_changes_between_members_as_percent_of_their_mean_size": 4.6}, "HISS against HSE06": {"on_each_member's_sign": {"agree": 3, "disagree": 0}, "on_each_pair's_order": {"agree": 3, "disagree": 0}, "mean_difference": 0.643, "mean_absolute_difference_as_percent_of_the_mean_size": 20.6, "mean_absolute_difference_in_changes_between_members_as_percent_of_their_mean_size": 5.5}, "r²SCAN against HSE06": {"on_each_pair's_order": {"agree": 3, "disagree": 0}, "mean_difference": -0.713, "mean_absolute_difference_as_percent_of_the_mean_size": 22.8, "mean_absolute_difference_in_changes_between_members_as_percent_of_their_mean_size": 5.3}}}, {"quantity": "the mean of the two charges' relaxation energies, in eV", "methods_and_checks": ["DFT, in supercells of 120 to 224 sites, with the screened hybrid HSE06, r²SCAN with 1/ε∞ of exact exchange (DD-r²SCAN), the middle-range hybrid HISS and plain r²SCAN. Each has its own band edges and its own curves, along the line between the two charges' minima. A small v is a vacancy. These missed their lab check: 20 in HSE06, mostly in GaN, were too large by 0.17 eV on average (53% of their mean), as an offset and not a factor, though changes within a host were good to 28%."], "members": [{"member": "(+2/+1)", "note": "HSE06's, HISS's and r²SCAN's rest on an extended curve.", "HSE06": 1.38, "DD-r²SCAN": 1.68, "HISS": 1.7}, {"member": "(+1/0)", "HSE06": 1.53, "DD-r²SCAN": 1.6, "HISS": 1.62, "r²SCAN": 1.5}, {"member": "(0/-1)", "HSE06": 1.54, "DD-r²SCAN": 1.6, "HISS": 1.63, "r²SCAN": 1.51}]}, {"quantity": "the classical barrier to capturing an electron, in eV, where the level is in the gap and the curves give one under 2.5", "methods_and_checks": ["DFT, in supercells of 120 to 224 sites, with the screened hybrid HSE06, r²SCAN with 1/ε∞ of exact exchange (DD-r²SCAN), the middle-range hybrid HISS and plain r²SCAN. Each has its own band edges and its own curves, along the line between the two charges' minima. A small v is a vacancy. These missed their lab check: half of 16 in HSE06 were 0.12 to 2.3 eV where the measured activation energy is under 0.09, so a high one doesn't show that the real capture is slow."], "members": [{"member": "(+2/+1)", "note": "HSE06's is over 2.5."}, {"member": "(+1/0)", "note": "DD-r²SCAN's and r²SCAN's rest on an extended curve."}, {"member": "(0/-1)"}]}, {"quantity": "the classical barrier to capturing a hole, in eV, where the level is in the gap and the curves give one under 2.5", "methods_and_checks": ["DFT, in supercells of 120 to 224 sites, with the screened hybrid HSE06, r²SCAN with 1/ε∞ of exact exchange (DD-r²SCAN), the middle-range hybrid HISS and plain r²SCAN. Each has its own band edges and its own curves, along the line between the two charges' minima. A small v is a vacancy. These missed their lab check: half of 16 in HSE06 were 0.12 to 2.3 eV where the measured activation energy is under 0.09, so a high one doesn't show that the real capture is slow."], "members": [{"member": "(+2/+1)", "note": "HISS's rests on an extended curve.", "DD-r²SCAN": 0.0, "HISS": 0.09}, {"member": "(+1/0)"}, {"member": "(0/-1)"}]}]}